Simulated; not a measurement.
{"formula": "Cu2Al3", "space_group": "P-3m1", "property": "Bader charges", "method": {"name": "r²SCAN, with Bader's analysis of the density", "program": "our DFT code", "known_error": "In our tests on over 100 crystals, our DFT code's and VASP's mean charges of an element differed by 0.01 e in the median, and by about 0.3 e at most, in perchlorates, where our DFT code's match a calculation with all the electrons."}, "notes": ["Sites are numbered by element in the order of the structure's list, and are given only where an element's atoms differ by 0.05 e or more.", "A Bader charge is not an oxidation state: in a salt it's usually smaller, and in an alloy it also counts how the atoms share the space.", "Our own script averages the atoms' charges, and gives any maximum of the density on a bond between two like atoms of a non-metal or metalloid to those atoms.", "Electrons between the atoms, as in an electride, count as an atom's unless the density has a maximum there."], "values": {"mean_charges_e": {"Cu": -2.23, "Al": 1.49}, "charges_of_unlike_sites_e": {"Al1": 1.45, "Al2": 1.51}, "mean_basin_volumes_Å3": {"Cu": 22.6, "Al": 9.2}}, "structure": {"cell": {"a": 4.102, "c": 4.988}, "sites": [["Cu", "2d", "1/3", "2/3", 0.1598], ["Al", "1a", 0, 0, 0], ["Al", "2d", "1/3", "2/3", 0.6499]], "relaxed_in": "r²SCAN", "starting_structure": "a calculated one from the Materials Project"}, "ground_state": {"method": "r²SCAN", "program": "our DFT code", "energy_above_hull_meV_per_atom": 30, "magnetic_order": "none"}, "run_times": {"this_property": ["Our DFT code, r²SCAN single point with Bader charges (5 atoms, 1,152 k-points): 16 s on 4 vCPUs (AMD EPYC)."]}}